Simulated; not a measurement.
{"formula": "Cs4NaCe3Se8", "space_group": "R-3m", "property": "band gap", "method": {"name": "HSE06, without phonons or spin–orbit coupling", "program": "The DFT code, with its own PAW data", "known_error": "We have no test on such magnets, and in our tests on 44 magnetic insulators of 3d metals HSE06 missed the measured gap by 0.7 eV on average."}, "notes": ["The remaining notes are on the crystal's structure and ground state.", "r²SCAN leaves the 4f electron of trivalent Ce at the Fermi level, which can make an insulator a metal. A partly filled 4f shell has several states in r²SCAN, and a calculation can end in one that is up to 0.1 eV per atom above the lowest.", "r²SCAN+rVV10 can give a metal moments that are too large, or that the real one lacks, and can choose the wrong order."], "caution": "The crystal's structure or ground state is in some doubt; see the notes after the results.", "structure": {"cell": {"a": 8.677, "c": 24.764}, "sites": [["Cs", "3a", 0, 0, 0], ["Cs", "9e", 0.5, 0, 0], ["Na", "3b", 0, 0, 0.5], ["Ce", "9d", 0.5, 0, 0.5], ["Se", "6c", 0, 0, 0.23], ["Se", "18h", 0.1585, 0.8415, 0.1047]], "relaxed_in": "r²SCAN+rVV10", "starting_structure": "a calculated one from the Alexandria database"}, "values": {"band_gap_eV": 1.47, "gap_type": null, "least_direct_gap_eV": null, "sizes_of_the_largest_moments_within_atomic_spheres_μB": {"Ce": 1.0}}, "ground_state": {"method": "r²SCAN+rVV10", "program": "dft", "energy_above_hull_meV_per_atom": 17, "band_gap_eV": 0.0, "magnetic_order": "ferromagnetic", "kind_of_order_is_decided_in_this_method": false}, "notes_on_the_results": {"notes": ["By itself the majority spin has a gap of 1.47 eV, and the minority spin one of 1.55.", "The band edges were sought over the whole zone, but the least direct gap wasn't.", "HSE06's state is the lowest that the DFT code found in a search among other orbitals, spin states and valences, in the ground state's cell and magnetic order.", "It lies 21 meV per atom below the state that HSE06 reaches without a search, which has no gap.", "That search began from unequal moments on like atoms, after one from the ground state's moments had ended higher.", "Atoms of Ce whose moments are alike in size in r²SCAN+rVV10, at about 0.42 μB, have from 0.00 to 1.00 μB in it.", "Its electrons have less symmetry than the structure, which wasn't relaxed in that state.", "A distortion would probably widen the gap.", "The search can miss a lower state, and doesn't try orders of the charges or orbitals that need a larger cell.", "The gap is from a k-mesh of 27 points, and changes by under 1% on one of 64.", "The structure was relaxed as a metal's, since r²SCAN+rVV10 leaves it no gap.", "The remaining notes are on the crystal's structure and ground state.", "The magnetic order is undecided, since the lowest states are too close to rank with confidence.", "The ground state's Fermi level lies less than 0.1 eV above a gap of about 0.6 eV, with 1 electron between them for every 16 atoms, and less than 0.1 eV below a gap of about 0.4 eV, with 2 holes between them for every 16 atoms."]}, "run_times": {"this_property": ["HSE06 single point (16 atoms, 3×3×3 k-mesh, spin-polarised): 71 s on 16 vCPUs (Intel Xeon).", "HSE06 first search for a lower state of the electrons (16 atoms, 3×3×3 k-mesh, spin-polarised): 31 min on 16 vCPUs (Intel Xeon).", "HSE06 single point from unequal moments, 2 runs (16 atoms, 3×3×3 k-mesh, spin-polarised): 2.1 to 2.6 min each on 16 vCPUs (Intel Xeon).", "HSE06 search for a lower state of the electrons (16 atoms, 3×3×3 k-mesh, spin-polarised): 16 min on 16 vCPUs (Intel Xeon).", "HSE06 single point with a search for the band edges (16 atoms, 3×3×3 k-mesh, spin-polarised): 78 s on 16 vCPUs (Intel Xeon).", "HSE06 single point with a search for the band edges, on a denser k-mesh (16 atoms, 4×4×4 k-mesh, spin-polarised): 4.1 min on 16 vCPUs (Intel Xeon).", "Together these used 15 vCPU-hours."]}}